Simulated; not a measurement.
{"formula": "Cu2Si", "space_group": "I4_1/amd", "property": "orbital make-up of the electronic states", "method": {"name": "r²SCAN, with Löwdin's projections of the states", "program": "our DFT code", "known_error": "In our tests on 61 crystals, our DFT code and VASP agreed within 0.05 eV on a centre and 1 point on a share nine times in ten, but another choice of orbitals often changes a share by 10 to 60% of itself, and typically moves a centre by 0.1 eV, or by 0.3 for an early metal's d and 0.7 for a metal's p."}, "notes": ["Our DFT code projects the states on free atoms' orbitals, made orthogonal by Löwdin's method, and our own script averages over energy, so counts and shares are approximate.", "A shell's centre is the mean energy of the middle 80% of its filled states, over all its element's atoms, and its marks are the means around their 10% and 90% points. Its count includes its share of the bonds, so a formally empty shell has one too.", "Energies are from the Fermi level, and states are counted down to −12 eV, or −17 for Si 3p. A shell may have gaps between its marks, so its centre is a mean and needn't be a level. Weight in a distant band can pull a mark far out, and the centre too.", "Densities of states are of both spins, and are converged to about 5%, except beside narrow peaks and in dips. Those at the Fermi level are averaged over about 0.1 eV, so beside a steep edge they take in its tail.", "The rest of the states lies in shells that aren't named, such as most elements' outer s, or in no orbital, as between the atoms. Most metals' empty p shells aren't projected on, so their neighbours' counts and shares take in part of that weight."], "caution": "The crystal's structure or ground state is in some doubt; see the notes after the results.", "values": {"filled_shells": {"Cu 3d": {"electrons_per_atom": 9.7, "centre_eV": -3.97, "lower_mark_eV": -5.5, "upper_mark_eV": -2.6}, "Si 3p": {"electrons_per_atom": 3.2, "centre_eV": -4.96, "lower_mark_eV": -9.2, "upper_mark_eV": -1.0}}, "states_at_the_fermi_level_per_eV_per_atom": 0.25, "mean_states_per_eV_per_atom_in_ranges_from_the_fermi_level": {"−1.5 to 0 eV": 0.29, "−0.3 to 0 eV": 0.24, "0 to 0.3 eV": 0.24, "0 to 1.5 eV": 0.27}, "shares_at_the_fermi_level_percent": {"Si 3p": 40, "Cu 3d": 24, "the rest": 35}, "states_at_the_fermi_level_per_eV_per_atom_of_its_element": {"Cu 3d": 0.091, "Si 3p": 0.3}}, "structure": {"origin_choice": 2, "cell": {"a": 3.619, "c": 21.81}, "sites": [["Cu", "8e", 0, 0.25, 0.1244], ["Cu", "8e", 0, 0.25, 0.7905], ["Si", "8e", 0, 0.25, 0.293]], "relaxed_in": "r²SCAN", "starting_structure": "a calculated one from the Alexandria database"}, "ground_state": {"method": "r²SCAN", "program": "our DFT code", "energy_above_hull_meV_per_atom": 105, "magnetic_order": "none"}, "notes_on_the_results": {"notes": ["Within 1.5 eV of the Fermi level the density of states, per eV and atom and averaged over about 0.1 eV, is highest (0.40) at the lower end of that range. Within 1.5 eV of the Fermi level it is lowest (0.24) at +0.25 eV.", "The remaining notes are on the crystal's structure and ground state.", "Another structure of this formula, one from Alexandria in space group P-62m, lies 8 meV per atom below the crystal."]}, "run_times": {"this_property": ["Our DFT code, r²SCAN single point with density of states (12 atoms, 10×10×10 k-mesh, 18×18×18 k-mesh for the density of states): 42 s on 16 vCPUs (Intel Xeon)."]}}